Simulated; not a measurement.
{"formula": "CsAlH4", "space_group": "Pnma", "property": "lattice thermal conductivity", "of": {"temperature_K": 300}, "method": {"name": "the phonons' Boltzmann equation with three-phonon, four-phonon and isotope scattering, and wave-like tunnelling between branches, on forces from r²SCAN", "program": "The DFT code, phono3py 4.13 and FourPhonon 1.3, with our own scripts for the force constants", "known_error": "In our tests near 300 K, some in PBEsol, crystals that were too anharmonic for this method or had imaginary modes came out at 0.3 to 4 times the measured value."}, "notes": ["The crystal is taken as perfectly ordered, and any mixing of its elements on one kind of site, as in a solid solution, would usually lower the conductivity, and greatly if their masses differ widely.", "Wavevectors q are in the reciprocal axes of the conventional cell.", "The remaining notes are on the crystal's structure and ground state.", "The gap in r²SCAN is typically 20 to 30% too narrow, by our tests."], "caution": "Some of these results are doubtful; see the notes after them.", "values": {"conductivity_W_per_m_K": null}, "structure": {"cell": {"a": 9.949, "b": 6.029, "c": 7.882}, "sites": [["Cs", "4c", 0.1809, 0.25, 0.1621], ["Al", "4c", 0.065, 0.25, 0.6847], ["H", "4c", 0.1902, 0.25, 0.5521], ["H", "4c", 0.4194, 0.25, 0.9088], ["H", "8d", 0.0785, 0.0324, 0.8064]], "relaxed_in": "r²SCAN", "starting_structure": "a calculated one from the Materials Cloud three-dimensional crystals database, as copied in the data set Massive Atomic Diversity"}, "ground_state": {"method": "r²SCAN", "program": "dft", "energy_above_hull_meV_per_atom": 0, "magnetic_order": "none"}, "notes_on_the_results": {"notes": ["The conductivity isn't settled, since the calculation gives its phonons a mean width of 51.2% of their frequencies, counting none as over 100%, which is too wide for the method, whose limit is 8%. That width may be the method's error, since the crystal has stiff bonds, with phonons up to 1808 cm⁻¹, and where such bonds swing, as in a molecular ion, this method can overstate four-phonon scattering. Without four-phonon scattering, whose calculated rates are unsure once they are so high, the mean width would be 7.9%. The fitted force constants give no imaginary phonon.", "The solution itself came to 0.92 W/(m K), as a mean over directions. That and the figures below may be far off, and count as no values. In our tests, crystals that were too anharmonic mostly came out at 0.4 to 0.9 times their measured conductivities, but CuI at 4 times. The force constants were fitted to the forces in 58 randomly displaced supercells, with Born charges found by perturbation theory with r²SCAN.", "By direction, the solution came to 1.09 W/(m K) along a, 0.81 along b and 0.87 along c.", "The heat capacity is 1.20 MJ/(m³ K). In displacements as large as classical thermal motion's, the cubic forces are 23% of the harmonic ones. The strongest bonds set that figure, which says little of a loosely held atom. Over all the modes, most of which carry little heat, the phonons' widths are on average 51.2% of their frequencies, and would be 7.9% without four-phonon scattering. Four-phonon collisions make 64% of the scattering of those that carry the heat.", "Half of the heat is carried by phonons below 23 cm⁻¹, and nine tenths below 62, in a spectrum that reaches 1808 and whose widest gap runs from 871 to 1706. Half is carried by free paths of over 2.1 nm, in modes that hold 0.99% of the heat capacity. Half is carried by phonons that are faster than 1.3 km/s, and half by those that live longer than 1.6 ps. These medians follow whichever modes still carry the heat, so more scattering can raise them.", "By frequency, in steps of 50 cm⁻¹ from zero, the shares of the heat are 82, 10, 2, 0, 0 and 0%, with 5% above 300. By branch, counted from the lowest at each wavevector, the first 6 carry 25, 25, 18, 3, 4 and 1%, and the other 66 together 25%.", "These are the 8 modes with the largest shares of the heat on this mesh of 245 wavevectors, each with its number of equivalent wavevectors, its frequency, speed and lifetime, and their joint share: branch 3 at q = (1/5, 0, 0), ×2, 18 cm⁻¹, 2.6 km/s, 5.8 ps, 5.3%; branch 2 at q = (1/5, 0, 1/7), ×4, 15 cm⁻¹, 1.6 km/s, 6.8 ps, 4.3%; branch 2 at q = (0, 0, 1/7), ×2, 9 cm⁻¹, 1.5 km/s, 16 ps, 4.0%; branch 1 at q = (1/5, 0, 0), ×2, 10 cm⁻¹, 1.4 km/s, 11 ps, 3.0%; branch 3 at q = (0, 1/7, 0), ×2, 20 cm⁻¹, 2.4 km/s, 3.0 ps, 2.9%; branch 1 at q = (1/5, 1/7, 0), ×4, 10 cm⁻¹, 1.1 km/s, 7.7 ps, 2.5%; branch 3 at q = (0, 1/7, 1/7), ×4, 23 cm⁻¹, 2.2 km/s, 1.6 ps, 2.0%; branch 1 at q = (0, 0, 1/7), ×2, 7 cm⁻¹, 1.1 km/s, 14 ps, 2.0%. The modes nearest Γ also stand for the longer waves that the mesh misses, so their shares, and those of the lowest frequencies, depend on the mesh. The four-phonon rates are sampled at random, so the lifetime and share of a mode that is scattered mostly that way can be far off.", "It would be 32% higher without four-phonon scattering, the same with one isotope of each element, and the same by relaxation times. Tunnelling between modes gives 90% of it, or 0.83 W/(m K), which is left out of the shares of the heat above. In grains of 100 nm, whose walls scatter every phonon, it is 0.92 W/(m K), or 100% as much. That includes 0.83 W/(m K) of tunnelling, which was calculated again with the walls' scattering added to the modes' widths. Of the heat in those grains, tunnelling aside, half is carried below 23 cm⁻¹ and nine tenths below 63, and the lowest three branches carry 66%. With tunnelling, the conductivity within such a grain is 1.08 W/(m K) along a, 0.81 along b and 0.86 along c. Tunnelling isn't calculated again for the mean values without four-phonon scattering and with one isotope of each element, but is held at 0.83 W/(m K).", "By the fitted force constants, the lowest optical mode at Γ is 34 cm⁻¹, with 81% of its kinetic energy on Cs and 16% on Al; and the lowest mode of the waves that double the cell, at q = (0, 0, 1/2), is 22 cm⁻¹, moving the atoms mostly along b, with 85% of its kinetic energy on Cs and 13% on Al. Under 40 cm⁻¹ the fit can be off by tens of cm⁻¹, and can hide a weak instability. A mode can be low because its atoms are heavy, so these shares needn't show which atom is held most loosely.", "At 300 K its phonons are strongly damped. Heat then also shifts their frequencies, which is left out, and can change the value by a third or more. The widths and the four-phonon share may be too high, and the conductivity too low, since the crystal has stiff bonds, with phonons up to 1808 cm⁻¹, and where such bonds swing, as in a molecular ion, this method can overstate four-phonon scattering. Hydrogen's zero-point motion is large, and its effect on the force constants is left out. In our test, r²SCAN gave LiH 1.5 times its measured conductivity, and NaH 3 times a pressed pellet's.", "A separate calculation of its harmonic spectrum, by frozen waves, found no imaginary mode at its own wavevectors."]}, "run_times": {"this_property": ["Drawing of randomly displaced supercells: 3 s on 4 vCPUs (Intel Xeon).", "r²SCAN single point, 62 runs: from 8 s (96 atoms, 3 k-points) to 23 s (120 atoms, 9 k-points) on 16 vCPUs (AMD EPYC), summing to 14 min.", "r²SCAN DFPT permittivity and Born charges with their ground state (24 atoms, 24 k-points, further k-points of its own for the field's response): 14 s on 16 vCPUs (AMD EPYC).", "phono3py and FourPhonon, phonon Boltzmann transport with three-phonon scattering and randomly sampled four-phonon processes, after a fit of force constants to given forces (24 atoms, 245 three-phonon q-points): 7.4 min on 16 vCPUs (AMD EPYC).", "Together these used 5.8 vCPU-hours."]}}